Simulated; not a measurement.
{"material": "amorphous Al₀.₉Hf₀.₁O₁.₁₃N₀.₂₈ on GaN", "family": "amorphous insulators on GaN and silicon carbide", "design": {"channel": "GaN", "host": "Al", "guest": "Hf", "share": 0.1, "nitrogen": 0.2}, "what": "one periodic stack of amorphous Al₀.₉Hf₀.₁O₁.₁₃N₀.₂₈ and GaN(0001), with two interfaces", "formula": "Al49Ga120Hf5H18N137O67", "method": "Quenched from the melt with the learned potential PET-MAD, and partly relaxed in r²SCAN with the channel's inner planes held. The barriers use this stack's line-up, HSE06 edges for the channel, and dielectric-dependent PBE0 edges for the vibrating glass. The channel is two mirrored halves, whose backs are capped with hydrogen and face each other across a gap.", "check_against_measurements": {"summary": "Barriers for holes were compared with 18 photoemission values from three groups, mostly of simple oxides on GaN. A change of insulator within one group's values was 0.63 eV off, against 1.03 eV for predicting no change, but among the metal oxides alone it was hardly better than predicting no change. Barriers for electrons failed the same check (1.6 eV off, no better than no change), and oxynitrides, the interface's own dipole and the other properties are unchecked.", "properties": {"barrier for holes": {"bar": "missed, with an error in a change of 0.63 eV, where 0.5 was allowed and predicting no change gives 1.03", "least_change_taken_as_resolved": "0.65 eV"}}, "failed": {"barrier for electrons": "an error in a change of 1.63 eV, against a bar of 0.50 and 1.60 for predicting no change"}}, "known_limit": "Against 12 measured cases on GaN and SiC, ten of this method's conduction edges were within about 0.8 eV, as often high as low. MgO's was about 3 eV too low, and that of an oxide of Al and Ti 1.5 eV too high. So a change in the barrier for electrons between insulators was no better than predicting none.", "caveats": ["By our own rule, a cell is partly crystallised if its cations' strongest Bragg peak is over half a perfect crystal's. Glassy ones have 0.15 to 0.4 of it, and some lie between.", "The hybrid's gaps of these glasses can miss those of real films by about 2 eV either way. Silica's is 9.9 eV against a measured 8.9 (Afanas'ev and Stesmans, 2000), and MgO's barriers on GaN are 2.3 eV for holes and 0.1 for electrons, against a measured 1.2 and 2.8 (Supardan and colleagues, 2019)."], "against_photoemission": "This very pair wasn't compared. In the check's Al₂O₃ on GaN, the insulator's conduction edge over the channel's valence edge is 0.13 eV above the median of 3 series of measurements (whose values span 0.8 eV), and the barrier for holes is within 0.1 eV of the median of 2 series of measurements (whose values span 0.8 eV). Nitrogen moves the valence edge, and this design may miss by another amount.", "quench_ps": 13.8, "partly_crystallised": false, "strongest_bragg_peak_of_the_cations": 0.295, "barriers_ev": {"electrons": 1.904, "holes": 0.651}, "r2scan_gap_at_one_k_point_ev": 0.925, "largest_force_left_ev_angstrom": 0.057, "structure_from_learned_potential": {"lattice_angstrom": [[9.567, 5.524, 0.0], [-9.567, 5.524, 0.0], [0.0, 0.0, 45.779]], "sites_fractional": [["Ga", 0.0031, 0.5037, 0.6142], ["Ga", 0.1649, 0.831, 0.6122], ["Ga", 0.9996, 0.9957, 0.6092], ["Ga", 0.1671, 0.3318, 0.6149], ["Ga", 0.3341, 0.6623, 0.6129], ["Ga", 0.3393, 0.163, 0.6145], ["Ga", 0.4991, 0.5023, 0.6129], ["Ga", 0.6688, 0.8328, 0.6123], ["Ga", 0.5075, 0.004, 0.611], ["Ga", 0.6739, 0.339, 0.6101], ["Ga", 0.8299, 0.667, 0.6153], ["Ga", 0.8428, 0.1719, 0.6121], ["N", 0.1697, 0.6677, 0.5991], ["N", 0.3349, 0.9964, 0.5991], ["N", 0.1725, 0.1657, 0.6], ["N", 0.3309, 0.4957, 0.5984], ["N", 0.5006, 0.8322, 0.5994], ["N", 0.5013, 0.3342, 0.5999], ["N", 0.6669, 0.6668, 0.5989], ["N", 0.8334, 0.9992, 0.5976], ["N", 0.6741, 0.1719, 0.5975], ["N", 0.8381, 0.506, 0.5987], ["N", 0.9982, 0.8281, 0.5981], ["N", 0.0061, 0.3391, 0.5985], ["Ga", 0.1669, 0.6662, 0.5564], ["Ga", 0.3331, 0.9995, 0.5562], ["Ga", 0.1685, 0.1678, 0.5566], ["Ga", 0.3324, 0.4989, 0.5562], ["Ga", 0.4998, 0.8326, 0.5563], ["Ga", 0.4997, 0.3335, 0.5565], ["Ga", 0.6672, 0.6666, 0.5563], ["Ga", 0.8325, 0.9999, 0.5555], ["Ga", 0.6682, 0.1677, 0.5554], ["Ga", 0.835, 0.5018, 0.5562], ["Ga", 0.9992, 0.8314, 0.5558], ["Ga", 0.0013, 0.3346, 0.5563], ["N", 0.0, 0.5, 0.5422], ["N", 0.1667, 0.8333, 0.5422], ["N", 0.0, 0.0, 0.5422], ["N", 0.1667, 0.3333, 0.5422], ["N", 0.3333, 0.6667, 0.5422], ["N", 0.3333, 0.1667, 0.5422], ["N", 0.5, 0.5, 0.5422], ["N", 0.6667, 0.8333, 0.5422], ["N", 0.5, 0.0, 0.5422], ["N", 0.6667, 0.3333, 0.5422], ["N", 0.8333, 0.6667, 0.5422], ["N", 0.8333, 0.1667, 0.5422], ["Ga", 0.0, 0.5, 0.4994], ["Ga", 0.1667, 0.8333, 0.4994], ["Ga", 0.0, 0.0, 0.4994], ["Ga", 0.1667, 0.3333, 0.4994], ["Ga", 0.3333, 0.6667, 0.4994], ["Ga", 0.3333, 0.1667, 0.4994], ["Ga", 0.5, 0.5, 0.4994], ["Ga", 0.6667, 0.8333, 0.4994], ["Ga", 0.5, 0.0, 0.4994], ["Ga", 0.6667, 0.3333, 0.4994], ["Ga", 0.8333, 0.6667, 0.4994], ["Ga", 0.8333, 0.1667, 0.4994], ["N", 0.1667, 0.6667, 0.4854], ["N", 0.3333, 1.0, 0.4854], ["N", 0.1667, 0.1667, 0.4854], ["N", 0.3333, 0.5, 0.4854], ["N", 0.5, 0.8333, 0.4854], ["N", 0.5, 0.3333, 0.4854], ["N", 0.6667, 0.6667, 0.4854], ["N", 0.8333, 1.0, 0.4854], ["N", 0.6667, 0.1667, 0.4854], ["N", 0.8333, 0.5, 0.4854], ["N", 0.0, 0.8333, 0.4854], ["N", 1.0, 0.3333, 0.4854], ["Ga", 0.1667, 0.6667, 0.4427], ["Ga", 0.3333, 1.0, 0.4427], ["Ga", 0.1667, 0.1667, 0.4427], ["Ga", 0.3333, 0.5, 0.4427], ["Ga", 0.5, 0.8333, 0.4427], ["Ga", 0.5, 0.3333, 0.4427], ["Ga", 0.6667, 0.6667, 0.4427], ["Ga", 0.8333, 1.0, 0.4427], ["Ga", 0.6667, 0.1667, 0.4427], ["Ga", 0.8333, 0.5, 0.4427], ["Ga", 0.0, 0.8333, 0.4427], ["Ga", 1.0, 0.3333, 0.4427], ["N", 0.0, 0.5, 0.4287], ["N", 0.1667, 0.8333, 0.4287], ["N", 0.0, 0.0, 0.4287], ["N", 0.1667, 0.3333, 0.4287], ["N", 0.3333, 0.6667, 0.4287], ["N", 0.3333, 0.1667, 0.4287], ["N", 0.5, 0.5, 0.4287], ["N", 0.6667, 0.8333, 0.4287], ["N", 0.5, 0.0, 0.4287], ["N", 0.6667, 0.3333, 0.4287], ["N", 0.8333, 0.6667, 0.4287], ["N", 0.8333, 0.1667, 0.4287], ["Ga", 0.0, 0.5, 0.386], ["Ga", 0.1667, 0.8333, 0.386], ["Ga", 0.0, 0.0, 0.386], ["Ga", 0.1667, 0.3333, 0.386], ["Ga", 0.3333, 0.6667, 0.386], ["Ga", 0.3333, 0.1667, 0.386], ["Ga", 0.5, 0.5, 0.386], ["Ga", 0.6667, 0.8333, 0.386], ["Ga", 0.5, 0.0, 0.386], ["Ga", 0.6667, 0.3333, 0.386], ["Ga", 0.8333, 0.6667, 0.386], ["Ga", 0.8333, 0.1667, 0.386], ["N", 0.1667, 0.6667, 0.372], ["N", 0.3333, 1.0, 0.372], ["N", 0.1667, 0.1667, 0.372], ["N", 0.3333, 0.5, 0.372], ["N", 0.5, 0.8333, 0.372], ["N", 0.5, 0.3333, 0.372], ["N", 0.6667, 0.6667, 0.372], ["N", 0.8333, 1.0, 0.372], ["N", 0.6667, 0.1667, 0.372], ["N", 0.8333, 0.5, 0.372], ["N", 0.0, 0.8333, 0.372], ["N", 1.0, 0.3333, 0.372], ["H", 0.3333, 1.0, 0.3497], ["H", 0.1667, 0.1667, 0.3497], ["H", 0.3333, 0.5, 0.3497], ["H", 0.5, 0.8333, 0.3497], ["H", 0.6667, 0.6667, 0.3497], ["H", 0.6667, 0.1667, 0.3497], ["H", 0.8333, 0.5, 0.3497], ["H", 0.0, 0.8333, 0.3497], ["H", 1.0, 0.3333, 0.3497], ["Ga", 0.9989, 0.4956, 0.0013], ["Ga", 0.1643, 0.8298, 0.0027], ["Ga", 0.0001, 0.0019, 0.9987], ["Ga", 0.1707, 0.3384, 0.9985], ["Ga", 0.3384, 0.6715, 0.0025], ["Ga", 0.3251, 0.1599, 0.9976], ["Ga", 0.502, 0.4992, 0.0011], ["Ga", 0.6738, 0.8399, 0.9991], ["Ga", 0.5, 0.0028, 0.0027], ["Ga", 0.6623, 0.3309, 0.0012], ["Ga", 0.8315, 0.6631, 0.9976], ["Ga", 0.8349, 0.1663, 0.0001], ["N", 0.166, 0.6643, 0.015], ["N", 0.3307, 0.9985, 0.0147], ["N", 0.1667, 0.1696, 0.0133], ["N", 0.3364, 0.502, 0.0144], ["N", 0.5067, 0.8386, 0.0147], ["N", 0.4931, 0.3281, 0.014], ["N", 0.6678, 0.6698, 0.0131], ["N", 0.8359, 0.0018, 0.0143], ["N", 0.6692, 0.1684, 0.0142], ["N", 0.8321, 0.4969, 0.0138], ["N", 0.9964, 0.8309, 0.0134], ["N", 0.0021, 0.3316, 0.0142], ["Ga", 0.1665, 0.6662, 0.0574], ["Ga", 0.3331, 0.0008, 0.0572], ["Ga", 0.1668, 0.1671, 0.056], ["Ga", 0.3334, 0.4993, 0.0569], ["Ga", 0.5018, 0.8341, 0.0572], ["Ga", 0.4983, 0.3321, 0.0566], ["Ga", 0.6675, 0.6678, 0.0562], ["Ga", 0.8339, 0.0002, 0.0567], ["Ga", 0.6681, 0.1676, 0.057], ["Ga", 0.8333, 0.5001, 0.0565], ["Ga", 0.9984, 0.8328, 0.0563], ["Ga", 0.0007, 0.3329, 0.0567], ["N", 0.0, 0.5, 0.0707], ["N", 0.1667, 0.8333, 0.0707], ["N", 0.0, 0.0, 0.0707], ["N", 0.1667, 0.3333, 0.0707], ["N", 0.3333, 0.6667, 0.0707], ["N", 0.3333, 0.1667, 0.0707], ["N", 0.5, 0.5, 0.0707], ["N", 0.6667, 0.8333, 0.0707], ["N", 0.5, 0.0, 0.0707], ["N", 0.6667, 0.3333, 0.0707], ["N", 0.8333, 0.6667, 0.0707], ["N", 0.8333, 0.1667, 0.0707], ["Ga", 0.0, 0.5, 0.1135], ["Ga", 0.1667, 0.8333, 0.1135], ["Ga", 0.0, 0.0, 0.1135], ["Ga", 0.1667, 0.3333, 0.1135], ["Ga", 0.3333, 0.6667, 0.1135], ["Ga", 0.3333, 0.1667, 0.1135], ["Ga", 0.5, 0.5, 0.1135], ["Ga", 0.6667, 0.8333, 0.1135], ["Ga", 0.5, 0.0, 0.1135], ["Ga", 0.6667, 0.3333, 0.1135], ["Ga", 0.8333, 0.6667, 0.1135], ["Ga", 0.8333, 0.1667, 0.1135], ["N", 0.1667, 0.6667, 0.1275], ["N", 0.3333, 1.0, 0.1275], ["N", 0.1667, 0.1667, 0.1275], ["N", 0.3333, 0.5, 0.1275], ["N", 0.5, 0.8333, 0.1275], ["N", 0.5, 0.3333, 0.1275], ["N", 0.6667, 0.6667, 0.1275], ["N", 0.8333, 1.0, 0.1275], ["N", 0.6667, 0.1667, 0.1275], ["N", 0.8333, 0.5, 0.1275], ["N", 0.0, 0.8333, 0.1275], ["N", 1.0, 0.3333, 0.1275], ["Ga", 0.1667, 0.6667, 0.1702], ["Ga", 0.3333, 1.0, 0.1702], ["Ga", 0.1667, 0.1667, 0.1702], ["Ga", 0.3333, 0.5, 0.1702], ["Ga", 0.5, 0.8333, 0.1702], ["Ga", 0.5, 0.3333, 0.1702], ["Ga", 0.6667, 0.6667, 0.1702], ["Ga", 0.8333, 1.0, 0.1702], ["Ga", 0.6667, 0.1667, 0.1702], ["Ga", 0.8333, 0.5, 0.1702], ["Ga", 0.0, 0.8333, 0.1702], ["Ga", 1.0, 0.3333, 0.1702], ["N", 0.0, 0.5, 0.1842], ["N", 0.1667, 0.8333, 0.1842], ["N", 0.0, 0.0, 0.1842], ["N", 0.1667, 0.3333, 0.1842], ["N", 0.3333, 0.6667, 0.1842], ["N", 0.3333, 0.1667, 0.1842], ["N", 0.5, 0.5, 0.1842], ["N", 0.6667, 0.8333, 0.1842], ["N", 0.5, 0.0, 0.1842], ["N", 0.6667, 0.3333, 0.1842], ["N", 0.8333, 0.6667, 0.1842], ["N", 0.8333, 0.1667, 0.1842], ["Ga", 0.0, 0.5, 0.2269], ["Ga", 0.1667, 0.8333, 0.2269], ["Ga", 0.0, 0.0, 0.2269], ["Ga", 0.1667, 0.3333, 0.2269], ["Ga", 0.3333, 0.6667, 0.2269], ["Ga", 0.3333, 0.1667, 0.2269], ["Ga", 0.5, 0.5, 0.2269], ["Ga", 0.6667, 0.8333, 0.2269], ["Ga", 0.5, 0.0, 0.2269], ["Ga", 0.6667, 0.3333, 0.2269], ["Ga", 0.8333, 0.6667, 0.2269], ["Ga", 0.8333, 0.1667, 0.2269], ["N", 0.1667, 0.6667, 0.2409], ["N", 0.3333, 1.0, 0.2409], ["N", 0.1667, 0.1667, 0.2409], ["N", 0.3333, 0.5, 0.2409], ["N", 0.5, 0.8333, 0.2409], ["N", 0.5, 0.3333, 0.2409], ["N", 0.6667, 0.6667, 0.2409], ["N", 0.8333, 1.0, 0.2409], ["N", 0.6667, 0.1667, 0.2409], ["N", 0.8333, 0.5, 0.2409], ["N", 0.0, 0.8333, 0.2409], ["N", 1.0, 0.3333, 0.2409], ["H", 0.3333, 1.0, 0.2632], ["H", 0.1667, 0.1667, 0.2632], ["H", 0.3333, 0.5, 0.2632], ["H", 0.5, 0.8333, 0.2632], ["H", 0.6667, 0.6667, 0.2632], ["H", 0.6667, 0.1667, 0.2632], ["H", 0.8333, 0.5, 0.2632], ["H", 0.0, 0.8333, 0.2632], ["H", 1.0, 0.3333, 0.2632], ["O", 0.8596, 0.7309, 0.8683], ["N", 0.4836, 0.9645, 0.7518], ["O", 0.1879, 0.5075, 0.698], ["O", 0.0235, 0.4794, 0.7499], ["Al", 0.3777, 0.4748, 0.8844], ["O", 0.4938, 0.7459, 0.7077], ["Al", 0.8189, 0.1258, 0.7214], ["Al", 0.8077, 0.1592, 0.7815], ["N", 0.3019, 0.1161, 0.9556], ["Al", 0.2673, 0.6705, 0.7886], ["Al", 0.2199, 0.1816, 0.8642], ["O", 0.7236, 0.3053, 0.8607], ["Al", 0.7354, 0.324, 0.8981], ["O", 0.6893, 0.3521, 0.6524], ["N", 0.6882, 0.6261, 0.8134], ["N", 0.1514, 0.3187, 0.6574], ["N", 0.9051, 0.8638, 0.7791], ["N", 0.2474, 0.5339, 0.8711], ["O", 0.5009, 0.4975, 0.959], ["O", 0.3129, 0.6341, 0.6529], ["O", 0.1739, 0.6498, 0.9114], ["O", 0.4861, 0.8626, 0.9111], ["O", 0.1475, 0.8018, 0.9608], ["O", 0.5905, 0.7482, 0.7741], ["Al", 0.4907, 0.299, 0.8839], ["O", 0.2339, 0.1571, 0.7955], ["O", 0.0021, 0.1849, 0.9184], ["Al", 0.3671, 0.5368, 0.9473], ["O", 0.3515, 0.8851, 0.6915], ["Al", 0.0633, 0.6608, 0.7512], ["Al", 0.8333, 0.6581, 0.7227], ["Al", 0.9942, 0.3247, 0.9407], ["O", 0.1139, 0.8562, 0.8461], ["Al", 0.0046, 0.1552, 0.8337], ["O", 0.1313, 0.0894, 0.7476], ["O", 0.4016, 0.5474, 0.8167], ["O", 0.4825, 0.5296, 0.6519], ["O", 0.6811, 0.8879, 0.958], ["O", 0.8624, 0.303, 0.8112], ["O", 0.8861, 0.6228, 0.7568], ["O", 0.9934, 0.9784, 0.6499], ["Hf", 0.5157, 0.4403, 0.8136], ["Al", 0.551, 0.7227, 0.8122], ["Al", 0.7566, 0.8449, 0.7572], ["Hf", 0.4682, 0.5782, 0.7438], ["O", 0.425, 0.7832, 0.8078], ["Al", 0.4937, 0.001, 0.8895], ["O", 0.9532, 0.8247, 0.7065], ["O", 0.6646, 0.0192, 0.7011], ["O", 0.5345, 0.277, 0.8112], ["O", 0.4165, 0.1797, 0.7568], ["Al", 0.9788, 0.6927, 0.8484], ["Hf", 0.1829, 0.2036, 0.9335], ["Al", 0.9666, 0.4782, 0.8199], ["O", 0.0439, 0.0482, 0.8575], ["O", 0.1005, 0.9534, 0.908], ["O", 0.4227, 0.602, 0.9119], ["N", 0.311, 0.2897, 0.8972], ["Al", 0.5478, 0.1469, 0.7412], ["Al", 0.1669, 0.4651, 0.7358], ["N", 0.8242, 0.6679, 0.6576], ["N", 0.6897, 0.6934, 0.7265], ["O", 0.6202, 0.0276, 0.8646], ["O", 0.9509, 0.081, 0.7028], ["Al", 0.4903, 0.949, 0.7908], ["Al", 0.7306, 0.9574, 0.8681], ["Al", 0.8638, 0.0205, 0.9382], ["Al", 0.9634, 0.909, 0.8836], ["Al", 0.991, 0.8325, 0.6679], ["O", 0.9192, 0.3023, 0.7053], ["O", 0.9978, 0.5466, 0.8581], ["O", 0.5027, 0.157, 0.7024], ["Al", 0.049, 0.005, 0.7164], ["O", 0.1373, 0.8175, 0.6537], ["N", 0.8687, 0.1655, 0.6531], ["N", 0.0058, 0.0021, 0.9575], ["O", 0.9223, 0.3783, 0.9087], ["O", 0.4558, 0.426, 0.7701], ["Al", 0.0471, 0.0424, 0.7815], ["O", 0.8578, 0.1738, 0.9596], ["O", 0.8195, 0.9323, 0.899], ["O", 0.6439, 0.7915, 0.8489], ["N", 0.9948, 0.5078, 0.6564], ["O", 0.1779, 0.2943, 0.8408], ["N", 0.7442, 0.2303, 0.7487], ["Al", 0.3107, 0.4799, 0.6728], ["Al", 0.4817, 0.1488, 0.9449], ["Al", 0.3403, 0.7122, 0.892], ["O", 0.9728, 0.1434, 0.7963], ["O", 0.3756, 0.9927, 0.8112], ["O", 0.1747, 0.7493, 0.7786], ["Al", 0.1266, 0.9384, 0.9452], ["O", 0.8537, 0.1198, 0.8511], ["O", 0.6669, 0.849, 0.6539], ["Al", 0.8616, 0.3908, 0.7299], ["O", 0.5005, 0.0081, 0.9614], ["Hf", 0.6055, 0.6804, 0.6838], ["N", 0.5218, 0.4721, 0.8623], ["O", 0.8014, 0.0253, 0.7532], ["Al", 0.4884, 0.8971, 0.7164], ["O", 0.1786, 0.039, 0.6916], ["O", 0.6606, 0.0617, 0.8057], ["O", 0.343, 0.867, 0.8715], ["O", 0.8102, 0.4939, 0.7068], ["O", 0.2354, 0.3577, 0.7418], ["O", 0.3904, 0.1422, 0.653], ["N", 0.3516, 0.69, 0.9611], ["Al", 0.5611, 0.1939, 0.666], ["Al", 0.0728, 0.5058, 0.8872], ["Al", 0.684, 0.649, 0.8539], ["N", 0.5358, 0.1681, 0.9062], ["Al", 0.8325, 0.5092, 0.6676], ["O", 0.6153, 0.3134, 0.9612], ["Al", 0.0003, 0.353, 0.6702], ["O", 0.143, 0.5224, 0.8109], ["O", 0.3474, 0.1331, 0.8581], ["O", 0.6614, 0.4339, 0.9082], ["Al", 0.6995, 0.0181, 0.6642], ["Al", 0.5108, 0.8588, 0.9485], ["O", 0.0947, 0.693, 0.7142], ["N", 0.1947, 0.3707, 0.956], ["Al", 0.2397, 0.4747, 0.8338], ["O", 0.5685, 0.0496, 0.6501], ["Al", 0.1723, 0.66, 0.9495], ["Al", 0.2908, 0.953, 0.8459], ["Al", 0.0125, 0.1314, 0.6662], ["Al", 0.2952, 0.2515, 0.7575], ["Al", 0.8504, 0.6879, 0.7907], ["Al", 0.3259, 0.0318, 0.686], ["O", 0.7972, 0.6193, 0.9594], ["O", 0.4348, 0.5009, 0.7022], ["O", 0.0311, 0.4934, 0.9608], ["O", 0.3052, 0.6086, 0.7561], ["Al", 0.6505, 0.4804, 0.9447], ["Hf", 0.1876, 0.6846, 0.679], ["Al", 0.3872, 0.1411, 0.7952], ["Al", 0.7303, 0.1775, 0.8385], ["O", 0.9243, 0.6112, 0.8137]]}, "structure_after_r2scan": {"lattice_angstrom": [[9.567, 5.524, 0.0], [-9.567, 5.524, 0.0], [0.0, 0.0, 45.779]], "sites_fractional": [["Ga", 0.0015, 0.5039, 0.6145], ["Ga", 0.1637, 0.8313, 0.6125], ["Ga", 0.9982, 0.9959, 0.6094], ["Ga", 0.1654, 0.3317, 0.615], ["Ga", 0.3327, 0.6624, 0.6131], ["Ga", 0.338, 0.1635, 0.6145], ["Ga", 0.4978, 0.5028, 0.6131], ["Ga", 0.6676, 0.8334, 0.6126], ["Ga", 0.5063, 0.0044, 0.6111], ["Ga", 0.6726, 0.3389, 0.6103], ["Ga", 0.8289, 0.6673, 0.6152], ["Ga", 0.8417, 0.1725, 0.6124], ["N", 0.1685, 0.6681, 0.5992], ["N", 0.334, 0.9969, 0.5992], ["N", 0.1712, 0.1659, 0.6001], ["N", 0.3296, 0.496, 0.5985], ["N", 0.4996, 0.8326, 0.5995], ["N", 0.5003, 0.3346, 0.5999], ["N", 0.6657, 0.6675, 0.599], ["N", 0.8323, 0.9995, 0.5977], ["N", 0.673, 0.1722, 0.5975], ["N", 0.8366, 0.5059, 0.5987], ["N", 0.9978, 0.8291, 0.5981], ["N", 0.005, 0.3395, 0.5986], ["Ga", 0.1667, 0.6664, 0.5566], ["Ga", 0.333, 0.9994, 0.5563], ["Ga", 0.1683, 0.168, 0.5568], ["Ga", 0.3322, 0.499, 0.5564], ["Ga", 0.4997, 0.8326, 0.5564], ["Ga", 0.4995, 0.3337, 0.5566], ["Ga", 0.6671, 0.6668, 0.5565], ["Ga", 0.8325, 0.9999, 0.5557], ["Ga", 0.6683, 0.1678, 0.5555], ["Ga", 0.8348, 0.5018, 0.5563], ["Ga", 0.9991, 0.8316, 0.5559], ["Ga", 0.0012, 0.3348, 0.5565], ["N", 0.0, 0.5, 0.5422], ["N", 0.1667, 0.8333, 0.5422], ["N", 0.0, 0.0, 0.5422], ["N", 0.1667, 0.3333, 0.5422], ["N", 0.3333, 0.6667, 0.5422], ["N", 0.3333, 0.1667, 0.5422], ["N", 0.5, 0.5, 0.5422], ["N", 0.6667, 0.8333, 0.5422], ["N", 0.5, 0.0, 0.5422], ["N", 0.6667, 0.3333, 0.5422], ["N", 0.8333, 0.6667, 0.5422], ["N", 0.8333, 0.1667, 0.5422], ["Ga", 0.0, 0.5, 0.4994], ["Ga", 0.1667, 0.8333, 0.4994], ["Ga", 0.0, 0.0, 0.4994], ["Ga", 0.1667, 0.3333, 0.4994], ["Ga", 0.3333, 0.6667, 0.4994], ["Ga", 0.3333, 0.1667, 0.4994], ["Ga", 0.5, 0.5, 0.4994], ["Ga", 0.6667, 0.8333, 0.4994], ["Ga", 0.5, 0.0, 0.4994], ["Ga", 0.6667, 0.3333, 0.4994], ["Ga", 0.8333, 0.6667, 0.4994], ["Ga", 0.8333, 0.1667, 0.4994], ["N", 0.1667, 0.6667, 0.4854], ["N", 0.3333, 1.0, 0.4854], ["N", 0.1667, 0.1667, 0.4854], ["N", 0.3333, 0.5, 0.4854], ["N", 0.5, 0.8333, 0.4854], ["N", 0.5, 0.3333, 0.4854], ["N", 0.6667, 0.6667, 0.4854], ["N", 0.8333, 1.0, 0.4854], ["N", 0.6667, 0.1667, 0.4854], ["N", 0.8333, 0.5, 0.4854], ["N", 0.0, 0.8333, 0.4854], ["N", 1.0, 0.3333, 0.4854], ["Ga", 0.1667, 0.6667, 0.4427], ["Ga", 0.3333, 1.0, 0.4427], ["Ga", 0.1667, 0.1667, 0.4427], ["Ga", 0.3333, 0.5, 0.4427], ["Ga", 0.5, 0.8333, 0.4427], ["Ga", 0.5, 0.3333, 0.4427], ["Ga", 0.6667, 0.6667, 0.4427], ["Ga", 0.8333, 1.0, 0.4427], ["Ga", 0.6667, 0.1667, 0.4427], ["Ga", 0.8333, 0.5, 0.4427], ["Ga", 0.0, 0.8333, 0.4427], ["Ga", 1.0, 0.3333, 0.4427], ["N", 0.0, 0.5, 0.4287], ["N", 0.1667, 0.8333, 0.4287], ["N", 0.0, 0.0, 0.4287], ["N", 0.1667, 0.3333, 0.4287], ["N", 0.3333, 0.6667, 0.4287], ["N", 0.3333, 0.1667, 0.4287], ["N", 0.5, 0.5, 0.4287], ["N", 0.6667, 0.8333, 0.4287], ["N", 0.5, 0.0, 0.4287], ["N", 0.6667, 0.3333, 0.4287], ["N", 0.8333, 0.6667, 0.4287], ["N", 0.8333, 0.1667, 0.4287], ["Ga", 0.0, 0.5, 0.386], ["Ga", 0.1667, 0.8333, 0.386], ["Ga", 0.0, 0.0, 0.386], ["Ga", 0.1667, 0.3333, 0.386], ["Ga", 0.3333, 0.6667, 0.386], ["Ga", 0.3333, 0.1667, 0.386], ["Ga", 0.5, 0.5, 0.386], ["Ga", 0.6667, 0.8333, 0.386], ["Ga", 0.5, 0.0, 0.386], ["Ga", 0.6667, 0.3333, 0.386], ["Ga", 0.8333, 0.6667, 0.386], ["Ga", 0.8333, 0.1667, 0.386], ["N", 0.1667, 0.6667, 0.372], ["N", 0.3333, 1.0, 0.372], ["N", 0.1667, 0.1667, 0.372], ["N", 0.3333, 0.5, 0.372], ["N", 0.5, 0.8333, 0.372], ["N", 0.5, 0.3333, 0.372], ["N", 0.6667, 0.6667, 0.372], ["N", 0.8333, 1.0, 0.372], ["N", 0.6667, 0.1667, 0.372], ["N", 0.8333, 0.5, 0.372], ["N", 0.0, 0.8333, 0.372], ["N", 1.0, 0.3333, 0.372], ["H", 0.3333, 1.0, 0.3497], ["H", 0.1667, 0.1667, 0.3497], ["H", 0.3333, 0.5, 0.3497], ["H", 0.5, 0.8333, 0.3497], ["H", 0.6667, 0.6667, 0.3497], ["H", 0.6667, 0.1667, 0.3497], ["H", 0.8333, 0.5, 0.3497], ["H", 0.0, 0.8333, 0.3497], ["H", 1.0, 0.3333, 0.3497], ["Ga", 0.9973, 0.4945, 0.0012], ["Ga", 0.1633, 0.8296, 0.0024], ["Ga", 0.9984, 0.0012, 0.9985], ["Ga", 0.1697, 0.3381, 0.9983], ["Ga", 0.3369, 0.6708, 0.0024], ["Ga", 0.3237, 0.1594, 0.9975], ["Ga", 0.5013, 0.4991, 0.0011], ["Ga", 0.6725, 0.8397, 0.9991], ["Ga", 0.4988, 0.0025, 0.0026], ["Ga", 0.661, 0.3306, 0.001], ["Ga", 0.8305, 0.6627, 0.9978], ["Ga", 0.8335, 0.1658, 0.0001], ["N", 0.1646, 0.6639, 0.0149], ["N", 0.3297, 0.998, 0.0147], ["N", 0.1655, 0.1692, 0.0134], ["N", 0.3356, 0.5018, 0.0144], ["N", 0.5054, 0.8382, 0.0147], ["N", 0.4924, 0.3282, 0.0141], ["N", 0.6669, 0.6699, 0.0132], ["N", 0.8344, 0.0014, 0.0144], ["N", 0.668, 0.1681, 0.0142], ["N", 0.8311, 0.4962, 0.0138], ["N", 0.9958, 0.8305, 0.0135], ["N", 0.0012, 0.3311, 0.0142], ["Ga", 0.1661, 0.6662, 0.0573], ["Ga", 0.3328, 0.0006, 0.0571], ["Ga", 0.1668, 0.1673, 0.0559], ["Ga", 0.3332, 0.4992, 0.0568], ["Ga", 0.5017, 0.8342, 0.0571], ["Ga", 0.498, 0.332, 0.0566], ["Ga", 0.6672, 0.6678, 0.0562], ["Ga", 0.8338, 0.0001, 0.0566], ["Ga", 0.6678, 0.1675, 0.0569], ["Ga", 0.8331, 0.5, 0.0565], ["Ga", 0.9984, 0.8329, 0.0562], ["Ga", 0.0007, 0.3327, 0.0566], ["N", 0.0, 0.5, 0.0707], ["N", 0.1667, 0.8333, 0.0707], ["N", 0.0, 0.0, 0.0707], ["N", 0.1667, 0.3333, 0.0707], ["N", 0.3333, 0.6667, 0.0707], ["N", 0.3333, 0.1667, 0.0707], ["N", 0.5, 0.5, 0.0707], ["N", 0.6667, 0.8333, 0.0707], ["N", 0.5, 0.0, 0.0707], ["N", 0.6667, 0.3333, 0.0707], ["N", 0.8333, 0.6667, 0.0707], ["N", 0.8333, 0.1667, 0.0707], ["Ga", 0.0, 0.5, 0.1135], ["Ga", 0.1667, 0.8333, 0.1135], ["Ga", 0.0, 0.0, 0.1135], ["Ga", 0.1667, 0.3333, 0.1135], ["Ga", 0.3333, 0.6667, 0.1135], ["Ga", 0.3333, 0.1667, 0.1135], ["Ga", 0.5, 0.5, 0.1135], ["Ga", 0.6667, 0.8333, 0.1135], ["Ga", 0.5, 0.0, 0.1135], ["Ga", 0.6667, 0.3333, 0.1135], ["Ga", 0.8333, 0.6667, 0.1135], ["Ga", 0.8333, 0.1667, 0.1135], ["N", 0.1667, 0.6667, 0.1275], ["N", 0.3333, 1.0, 0.1275], ["N", 0.1667, 0.1667, 0.1275], ["N", 0.3333, 0.5, 0.1275], ["N", 0.5, 0.8333, 0.1275], ["N", 0.5, 0.3333, 0.1275], ["N", 0.6667, 0.6667, 0.1275], ["N", 0.8333, 1.0, 0.1275], ["N", 0.6667, 0.1667, 0.1275], ["N", 0.8333, 0.5, 0.1275], ["N", 0.0, 0.8333, 0.1275], ["N", 1.0, 0.3333, 0.1275], ["Ga", 0.1667, 0.6667, 0.1702], ["Ga", 0.3333, 1.0, 0.1702], ["Ga", 0.1667, 0.1667, 0.1702], ["Ga", 0.3333, 0.5, 0.1702], ["Ga", 0.5, 0.8333, 0.1702], ["Ga", 0.5, 0.3333, 0.1702], ["Ga", 0.6667, 0.6667, 0.1702], ["Ga", 0.8333, 1.0, 0.1702], ["Ga", 0.6667, 0.1667, 0.1702], ["Ga", 0.8333, 0.5, 0.1702], ["Ga", 0.0, 0.8333, 0.1702], ["Ga", 1.0, 0.3333, 0.1702], ["N", 0.0, 0.5, 0.1842], ["N", 0.1667, 0.8333, 0.1842], ["N", 0.0, 0.0, 0.1842], ["N", 0.1667, 0.3333, 0.1842], ["N", 0.3333, 0.6667, 0.1842], ["N", 0.3333, 0.1667, 0.1842], ["N", 0.5, 0.5, 0.1842], ["N", 0.6667, 0.8333, 0.1842], ["N", 0.5, 0.0, 0.1842], ["N", 0.6667, 0.3333, 0.1842], ["N", 0.8333, 0.6667, 0.1842], ["N", 0.8333, 0.1667, 0.1842], ["Ga", 0.0, 0.5, 0.2269], ["Ga", 0.1667, 0.8333, 0.2269], ["Ga", 0.0, 0.0, 0.2269], ["Ga", 0.1667, 0.3333, 0.2269], ["Ga", 0.3333, 0.6667, 0.2269], ["Ga", 0.3333, 0.1667, 0.2269], ["Ga", 0.5, 0.5, 0.2269], ["Ga", 0.6667, 0.8333, 0.2269], ["Ga", 0.5, 0.0, 0.2269], ["Ga", 0.6667, 0.3333, 0.2269], ["Ga", 0.8333, 0.6667, 0.2269], ["Ga", 0.8333, 0.1667, 0.2269], ["N", 0.1667, 0.6667, 0.2409], ["N", 0.3333, 1.0, 0.2409], ["N", 0.1667, 0.1667, 0.2409], ["N", 0.3333, 0.5, 0.2409], ["N", 0.5, 0.8333, 0.2409], ["N", 0.5, 0.3333, 0.2409], ["N", 0.6667, 0.6667, 0.2409], ["N", 0.8333, 1.0, 0.2409], ["N", 0.6667, 0.1667, 0.2409], ["N", 0.8333, 0.5, 0.2409], ["N", 0.0, 0.8333, 0.2409], ["N", 1.0, 0.3333, 0.2409], ["H", 0.3333, 1.0, 0.2632], ["H", 0.1667, 0.1667, 0.2632], ["H", 0.3333, 0.5, 0.2632], ["H", 0.5, 0.8333, 0.2632], ["H", 0.6667, 0.6667, 0.2632], ["H", 0.6667, 0.1667, 0.2632], ["H", 0.8333, 0.5, 0.2632], ["H", 0.0, 0.8333, 0.2632], ["H", 1.0, 0.3333, 0.2632], ["O", 0.853, 0.7277, 0.8686], ["N", 0.477, 0.964, 0.752], ["O", 0.1796, 0.504, 0.6978], ["O", 0.0167, 0.4781, 0.75], ["Al", 0.3729, 0.4722, 0.8843], ["O", 0.4846, 0.7456, 0.7075], ["Al", 0.8123, 0.1262, 0.722], ["Al", 0.8003, 0.1588, 0.7818], ["N", 0.2979, 0.1139, 0.9557], ["Al", 0.2609, 0.67, 0.7887], ["Al", 0.2154, 0.1796, 0.864], ["O", 0.7152, 0.303, 0.8608], ["Al", 0.7314, 0.3231, 0.8981], ["O", 0.6859, 0.352, 0.6524], ["N", 0.681, 0.6243, 0.8135], ["N", 0.1485, 0.3183, 0.6574], ["N", 0.8993, 0.8619, 0.7789], ["N", 0.2427, 0.5322, 0.8712], ["O", 0.4997, 0.4979, 0.9592], ["O", 0.3094, 0.6338, 0.6532], ["O", 0.1711, 0.6488, 0.9114], ["O", 0.4813, 0.8607, 0.9113], ["O", 0.1448, 0.8008, 0.9606], ["O", 0.585, 0.7458, 0.7741], ["Al", 0.4862, 0.2956, 0.8835], ["O", 0.2253, 0.1535, 0.7959], ["O", 0.9983, 0.1828, 0.9187], ["Al", 0.3648, 0.5351, 0.9471], ["O", 0.3478, 0.8873, 0.6915], ["Al", 0.0559, 0.6591, 0.7515], ["Al", 0.8258, 0.6572, 0.7229], ["Al", 0.9904, 0.3226, 0.9405], ["O", 0.1076, 0.8535, 0.8479], ["Al", 0.9996, 0.1552, 0.8339], ["O", 0.123, 0.0914, 0.7478], ["O", 0.3955, 0.5442, 0.8168], ["O", 0.479, 0.5305, 0.6519], ["O", 0.6779, 0.8868, 0.9581], ["O", 0.8564, 0.302, 0.8115], ["O", 0.8785, 0.6202, 0.7568], ["O", 0.9909, 0.9788, 0.65], ["Hf", 0.5097, 0.437, 0.8139], ["Al", 0.5453, 0.719, 0.8122], ["Al", 0.7505, 0.8449, 0.7575], ["Hf", 0.4608, 0.5763, 0.7443], ["O", 0.4194, 0.7809, 0.8077], ["Al", 0.4889, 0.9987, 0.8896], ["O", 0.9473, 0.8231, 0.7068], ["O", 0.6595, 0.0188, 0.7014], ["O", 0.5264, 0.2728, 0.8107], ["O", 0.4071, 0.1773, 0.7568], ["Al", 0.9723, 0.6894, 0.8489], ["Hf", 0.1794, 0.2015, 0.9331], ["Al", 0.9616, 0.4773, 0.8199], ["O", 0.0393, 0.047, 0.8571], ["O", 0.0978, 0.9557, 0.908], ["O", 0.4184, 0.5996, 0.9118], ["N", 0.3061, 0.2874, 0.8971], ["Al", 0.5409, 0.1462, 0.7417], ["Al", 0.1604, 0.4654, 0.7359], ["N", 0.8241, 0.6684, 0.6572], ["N", 0.6828, 0.6936, 0.7265], ["O", 0.6162, 0.0262, 0.865], ["O", 0.9449, 0.08, 0.7029], ["Al", 0.4844, 0.9474, 0.791], ["Al", 0.7263, 0.9555, 0.8681], ["Al", 0.8603, 0.0178, 0.9379], ["Al", 0.961, 0.9068, 0.883], ["Al", 0.9886, 0.833, 0.6683], ["O", 0.9117, 0.3016, 0.7055], ["O", 0.9922, 0.5437, 0.8583], ["O", 0.4981, 0.1581, 0.7026], ["Al", 0.042, 0.0033, 0.7169], ["O", 0.1343, 0.8175, 0.6537], ["N", 0.8662, 0.1661, 0.6533], ["N", 0.0013, 0.9992, 0.9575], ["O", 0.9195, 0.3767, 0.9086], ["O", 0.4493, 0.4241, 0.7702], ["Al", 0.0386, 0.0411, 0.7817], ["O", 0.8547, 0.1728, 0.9597], ["O", 0.8166, 0.9309, 0.899], ["O", 0.6378, 0.7889, 0.8492], ["N", 0.9921, 0.5085, 0.6564], ["O", 0.173, 0.2934, 0.8412], ["N", 0.7372, 0.2296, 0.7491], ["Al", 0.3067, 0.4795, 0.673], ["Al", 0.4783, 0.1475, 0.9448], ["Al", 0.3375, 0.71, 0.8919], ["O", 0.9655, 0.142, 0.7966], ["O", 0.3669, 0.9886, 0.8113], ["O", 0.1659, 0.7466, 0.779], ["Al", 0.1229, 0.9375, 0.945], ["O", 0.8487, 0.1189, 0.8514], ["O", 0.6638, 0.8498, 0.654], ["Al", 0.8542, 0.3898, 0.7303], ["O", 0.497, 0.0066, 0.9614], ["Hf", 0.5975, 0.6811, 0.6844], ["N", 0.5166, 0.4683, 0.8625], ["O", 0.7962, 0.0255, 0.7536], ["Al", 0.4832, 0.8982, 0.7167], ["O", 0.1723, 0.0369, 0.6921], ["O", 0.6541, 0.0604, 0.806], ["O", 0.3394, 0.8641, 0.8713], ["O", 0.805, 0.494, 0.7069], ["O", 0.2305, 0.3596, 0.7423], ["O", 0.3861, 0.1424, 0.6531], ["N", 0.3487, 0.6885, 0.9611], ["Al", 0.5569, 0.1942, 0.6663], ["Al", 0.07, 0.5053, 0.8871], ["Al", 0.6775, 0.6461, 0.8541], ["N", 0.5322, 0.1666, 0.9063], ["Al", 0.8294, 0.5093, 0.6678], ["O", 0.611, 0.3118, 0.9613], ["Al", 0.0002, 0.356, 0.6711], ["O", 0.1376, 0.5215, 0.8109], ["O", 0.3429, 0.1302, 0.8584], ["O", 0.6603, 0.4337, 0.9084], ["Al", 0.6961, 0.0186, 0.6646], ["Al", 0.5076, 0.8577, 0.9485], ["O", 0.092, 0.6925, 0.7145], ["N", 0.1921, 0.3695, 0.9558], ["Al", 0.2342, 0.4735, 0.8338], ["O", 0.566, 0.0511, 0.6501], ["Al", 0.1691, 0.6586, 0.9493], ["Al", 0.2849, 0.95, 0.8462], ["Al", 0.0085, 0.1314, 0.6666], ["Al", 0.2875, 0.2505, 0.758], ["Al", 0.844, 0.6862, 0.7909], ["Al", 0.322, 0.0338, 0.6866], ["O", 0.7949, 0.6168, 0.9598], ["O", 0.4285, 0.5009, 0.7025], ["O", 0.029, 0.492, 0.9609], ["O", 0.2986, 0.6091, 0.756], ["Al", 0.6485, 0.4793, 0.9447], ["Hf", 0.1856, 0.6864, 0.6795], ["Al", 0.378, 0.1366, 0.7951], ["Al", 0.7243, 0.1759, 0.8388], ["O", 0.9186, 0.6103, 0.814]]}, "definitions": "The barrier for holes is the channel's valence edge less the insulator's, and that for electrons is the insulator's conduction edge less the channel's. By our own rule, the glass's valence edge passes over one filled level for every 20 anions, which in oxides usually puts it 0.2 to 0.7 eV under the highest, and with nitrogen can put it further. Its conduction edge passes over up to as many empty levels that are spread over fewer than ten atoms.", "run_times": ["r²SCAN and HSE06 on the channel's crystal (4 atoms): 11 s on 16 vCPUs (Intel Xeon).", "melt, quench and vibrations of the glass with PET-MAD, 6 runs (123 atoms): 1,410 to 1,506 s each on 4 vCPUs (Intel Xeon).", "r²SCAN relaxation of the glass in the DFT code, 6 runs (123 atoms): 145 to 904 s each on 16 vCPUs (AMD EPYC, Intel Xeon).", "levels of the glass in the DFT code, once with HSE06 and twice with dielectric-dependent PBE0, 6 runs (123 atoms): 229 to 490 s each on 16 vCPUs (AMD EPYC, Intel Xeon).", "melt and quench of the insulator on the channel with PET-MAD, 10 runs (306 atoms): 625 to 2,075 s each on 16 vCPUs (AMD EPYC, Intel Xeon).", "r²SCAN relaxation of the stack in the DFT code, 10 runs (396 atoms): 451 to 1,004 s each on 16 vCPUs (Intel Xeon)."]}